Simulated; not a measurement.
{"formula": "La(BH4)3", "space_group": "Fm-3c", "property": "spin–orbit splittings at the band edges", "method": {"name": "r²SCAN with spin–orbit coupling", "program": "dft", "known_error": "In our tests on 11 semiconductors with no atom heavier than tellurium, r²SCAN's split-off energies were typically 5% under the measured ones (in Carrier and Wei, arXiv:cond-mat/0403409), while its gaps are usually too narrow, and its spin splittings have had only one test against measurement (Sakano et al., arXiv:1205.3005)."}, "notes": ["The bands, and so the gap, were made self-consistent with spin–orbit coupling, with no atom moved.", "The crystal has an inversion, which with time reversal keeps every level twofold, so no band's spins are split.", "Coordinates of k are in the reciprocal axes of the conventional cell.", "The remaining notes are on the crystal's structure and ground state.", "The gap in r²SCAN is typically 20 to 30% too narrow, by our tests."], "values": {"r²SCAN_gap_without_the_coupling_eV": 5.31, "r²SCAN_gap_with_the_coupling_eV": 5.25, "valence_top_at": "Γ", "conduction_bottom_at": "near k = (0.12, 0.12, 0.12)", "valence_spin_splitting_meV": 0, "valence_spin_splitting_coefficient_α_eV_Å": 0, "conduction_spin_splitting_meV": 0, "conduction_spin_splitting_coefficient_α_eV_Å": 0}, "structure": {"cell": {"a": 11.666}, "sites": [["La", "8b", 0, 0, 0], ["B", "24c", 0.25, 0, 0], ["H", "96i", 0, 0.0873, 0.1917]], "relaxed_in": "r²SCAN", "starting_structure": "a guess, made by putting other elements into another crystal's structure, and relaxing or resizing it with learned potentials"}, "ground_state": {"method": "r²SCAN", "program": "dft", "energy_above_hull_meV_per_atom": 0, "magnetic_order": "none"}, "notes_on_the_results": {"notes": ["Without the coupling, the valence edge at Γ is a threefold level. With it, the second pair of levels there lies under 1 meV lower than the first, and the third 84 meV lower. The closest fit to one threefold level has a split-off energy of 84 meV. That doesn't count as a value, since without the coupling another level lies only 209 meV beyond it, and may be among those pairs.", "Without the coupling, the conduction edge isn't a threefold level that lies clear of the other bands, so it gets no split-off energy."]}, "run_times": {"this_property": ["r²SCAN+SOC single point with band energies (32 atoms, 3×3×3 k-mesh, with a search for the band edges over many further k-points): 8 s on 16 vCPUs (AMD EPYC)."]}}